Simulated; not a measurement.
{"formula": "CaSi2B2O8", "space_group": "Pnma", "property": "electric field gradients and quadrupole couplings", "method": {"name": "r²SCAN", "program": "dft", "known_error": "In our tests on 74 crystals, 83 quadrupole couplings of various elements lay typically 10% from the measured ones, and within 25% four times in five, though small ones can be far off."}, "notes": ["The gradients are for atoms at rest. Vzz is the tensor's principal value of largest size. A coupling is the size of eQVzz/h, for the isotope's tabulated quadrupole moment Q (Stone, IAEA, INDC(NDS)-0833, 2021). A site's number counts its element's sites in the structure's order.", "The remaining notes are on the crystal's structure and ground state.", "The gap in r²SCAN is typically 20 to 30% too narrow, by our tests."], "values": {"sites": {"Ca": {"Vzz_1e21_V_per_m2": 1.25, "asymmetry": 0.65, "isotope": "43Ca", "quadrupole_coupling_size_MHz": 1.23, "highest_NQR_line_MHz": 0.252}, "Si": {"Vzz_1e21_V_per_m2": 1.01, "asymmetry": 0.72}, "B": {"Vzz_1e21_V_per_m2": -0.39, "asymmetry": 0.34, "Vzz_axis": "towards a neighbouring O", "isotope": "11B", "quadrupole_coupling_size_MHz": 0.385, "highest_NQR_line_MHz": 0.196}, "O1": {"Vzz_1e21_V_per_m2": 9.64, "asymmetry": 0.56, "isotope": "17O", "quadrupole_coupling_size_MHz": 5.97, "highest_NQR_line_MHz": 1.7}, "O2": {"Vzz_1e21_V_per_m2": 8.0, "asymmetry": 0.32, "isotope": "17O", "quadrupole_coupling_size_MHz": 4.96, "highest_NQR_line_MHz": 1.46}, "O3": {"Vzz_1e21_V_per_m2": 9.14, "asymmetry": 0.6, "isotope": "17O", "quadrupole_coupling_size_MHz": 5.66, "highest_NQR_line_MHz": 1.6}, "O4": {"Vzz_1e21_V_per_m2": 8.02, "asymmetry": 0.67, "isotope": "17O", "quadrupole_coupling_size_MHz": 4.97, "highest_NQR_line_MHz": 1.39}, "O5": {"Vzz_1e21_V_per_m2": 8.98, "asymmetry": 0.6, "isotope": "17O", "quadrupole_coupling_size_MHz": 5.56, "highest_NQR_line_MHz": 1.57}}}, "structure": {"cell": {"a": 8.038, "b": 7.734, "c": 8.773}, "sites": [["Ca", "4c", 0.1146, 0.25, 0.0769], ["Si", "8d", 0.0531, 0.0556, 0.6925], ["B", "8d", 0.2418, 0.0794, 0.4195], ["O", "4c", 0.3168, 0.25, 0.4288], ["O", "4c", 0.4859, 0.25, 0.8366], ["O", "8d", 0.1009, 0.0786, 0.3142], ["O", "8d", 0.126, 0.0423, 0.865], ["O", "8d", 0.1935, 0.0035, 0.5681]], "relaxed_in": "r²SCAN", "starting_structure": "a measured one from the Crystallography Open Database"}, "ground_state": {"method": "r²SCAN", "program": "dft", "energy_above_hull_meV_per_atom": 0, "magnetic_order": "none"}, "notes_on_the_results": {"notes": ["By Löwdin's projections, B's p orbital along the axis of Vzz holds 0.60 electrons, and the two across it 0.58 each on average. These counts move charge from anions to cations, so they compare only between sites with like neighbours, and to about 0.03 electron. In our tests an imbalance of under 0.2 electron followed the gradient poorly."]}, "run_times": {"this_property": ["r²SCAN single point with electric field gradients (52 atoms, 96 k-points): 17 s on 16 vCPUs (AMD EPYC).", "r²SCAN single point (52 atoms, 96 k-points): 29 s on 16 vCPUs (AMD EPYC).", "Together these used 12 vCPU-minutes."]}}